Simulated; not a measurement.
{"formula": "K6CoF8", "space_group": "R-3m", "property": "refractive index and optical absorption", "method": {"name": "r²SCAN+U by independent particles, moved to HSE06's gap, without excitons, local fields, phonons or spin–orbit coupling", "program": "dft", "known_error": "We have no test on magnets, and in our tests on 54 other crystals with direct gaps over 1.2 eV, it missed the refractive index measured below the gap by 3% on average."}, "notes": ["In a magnet one shift for all transitions is crude, and those within an ion's own shell, which colour many such crystals, are missing.", "The onsets share the error of HSE06's gap. In our tests on 44 magnetic insulators of 3d metals, HSE06 missed the measured gap, mostly an edge of absorption, by 0.7 eV on average, and was usually too wide.", "The remaining notes are on the crystal's structure and ground state.", "In our tests on five chlorides and bromides, the gap in r²SCAN with a U was up to 1.5 eV too narrow. We have tested no fluoride, whose gap may be several eV too narrow.", "r²SCAN+U can choose the wrong magnetic order, or give one to a crystal that really has none.", "With a U, an order of the d orbitals can distort a crystal far more than it really does."], "caution": "Some of these results are doubtful; see the notes after them.", "structure": {"cell": {"a": 7.375, "c": 17.991}, "sites": [["K", "9d", 0.5, 0, 0.5], ["K", "9e", 0.5, 0, 0], ["Co", "3a", 0, 0, 0], ["F", "6c", 0, 0, 0.2498], ["F", "18h", 0.1338, 0.8662, 0.0666]], "relaxed_in": "r²SCAN+U (U = 2.3 eV on Co)", "starting_structure": "a calculated one, made by putting other elements into a structure from the Materials Project or the Crystallography Open Database and relaxing it with the learned potential PET-OMat"}, "values": {"refractive_index_at_long_wavelengths": 1.4, "electronic_permittivity": 1.95, "refractive_index_at_589_nm": 1.4, "abbe_number": 81, "onset_of_direct_absorption_at_1_per_μm_eV": 6.44, "onset_above_band_gap_eV": 1.83, "onset_of_direct_absorption_at_10_per_μm_eV": 7.36, "direct_absorption_at_589_nm_per_μm": 0, "efficiency_of_an_ideal_solar_cell_0.5_μm_thick_by_direct_absorption_percent": 0.0}, "ground_state": {"method": "r²SCAN+U", "program": "dft", "energy_above_hull_meV_per_atom": 26, "magnetic_order": "ferromagnetic", "kind_of_order_is_decided_in_this_method": false}, "notes_on_the_results": {"notes": ["Those differ slightly, which adds to the error of any difference between the runs, and can by itself fail a check.", "Every transition is moved up by 0.68 eV, which makes the least direct gap 4.67 eV, as in HSE06. The band gap in HSE06 is 4.60 eV, and without a phonon or the flip of a spin nothing is absorbed between the two.", "The transition across r²SCAN+U's least direct gap, at Γ, is forbidden or nearly so: its Kane energy 2|p|²/m is under 0.01 eV. The first transition at that point whose mean Kane energy is 1 eV or more lies 2.48 eV higher.", "Direct absorption that is under 1 per μm, but can still matter in a thick piece, begins at the least direct gap of 4.67 eV.", "The polarisations' onsets lie close together: their spread, from where one reaches 1 per μm to where all do, is 0.02 eV.", "Up to 12 eV, the mean ε₂, smoothed by 0.1 eV, has peaks of 0.45 at 7.5 eV, 0.62 at 8.5 eV, 1.1 at 9.5 eV and 1.1 at 11.0 eV.", "The remaining notes are on the crystal's structure and ground state.", "The crystal's structure is within 0.1 Å of space group Fm-3m.", "The crystal's relaxation began in space group Fm-3m with 15 atoms in the primitive cell, and didn't keep that symmetry.", "The magnetic order is undecided, since the lowest states are too close to rank with confidence. The spins lie 7.4 Å or more apart and hardly couple, so they would be paramagnetic at all but the lowest temperatures."]}, "run_times": {"this_property": ["HSE06 single point with band energies (15 atoms, 3×3×3 k-mesh, bands at 3 k-points, spin-polarised): 3.3 min on 16 vCPUs (Intel Xeon).", "PBEsol+U single point (15 atoms, 2×2×2 k-mesh, spin-polarised): 10 s on 4 vCPUs (Intel Xeon).", "PBEsol+U search for the lowest filling of the orbitals (15 atoms, 2×2×2 k-mesh, spin-polarised, light settings): 79 s on 4 vCPUs (Intel Xeon).", "PBEsol+U single point, 5 runs (15 atoms, 2×2×2 k-mesh, spin-polarised): 11 to 13 s each on 4 vCPUs (Intel Xeon), summing to 60 s.", "HSE06 single point with band energies (15 atoms, 3×3×3 k-mesh, bands at 3 k-points, spin-polarised): 52 s on 16 vCPUs (Intel Xeon).", "r²SCAN+U single point with independent-particle optics (15 atoms, 6×6×6 k-mesh, 126 bands, k·p interpolation between the k-points, spin-polarised): 57 s on 16 vCPUs (Intel Xeon).", "r²SCAN+U single point with independent-particle optics (15 atoms, 6×6×6 k-mesh, 1 k-point for the optics, 35 empty bands, spin-polarised): 49 s on 16 vCPUs (Intel Xeon).", "Together these used 1.7 vCPU-hours."]}}